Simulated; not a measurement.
{"formula": "CuSbS2", "space_group": "Pnma", "property": "point defect", "of": {"defect": "N on S's site", "site": ["S", "4c", 0.1216, 0.25, 0.3224]}, "method": {"name": "HSE06 supercell at one k-point, with the atoms held where r²SCAN+rVV10 left them after a search in PBEsol, and corrected for its size", "program": "VASP 6.6.1, with our DFT code for the band gap and the permittivities, and pydefect 0.10.1 for the correction", "known_error": "Only two deep acceptors' levels were checked, which were 0.06 and 0.13 eV deeper than measured."}, "notes": ["Charges from +1 to −1 were calculated, in a supercell of 64 atoms whose images lie 9.7 Å apart. There, at one mean-value k-point, away from Γ, VASP relaxed seven defect structures with PBEsol, and then, with r²SCAN+rVV10, the best at each charge that the defect held. A relaxation stops, often at its first step in the second functional, once it is predicted to gain under 4 meV more in the first or 8 meV in the second, and that gain is counted. One that runs out of steps may have up to 50 meV left. The size correction (after Kumagai and Oba) uses a static permittivity of 15 to 38 by axis. Of two sites it is on the one that is lowest at a charge of −1, by 0.32 eV in PBEsol. Its other charges were started only there, and on another site its levels may differ.", "VASP then ran HSE06 on four of the defect's structures and on the perfect cell, with the atoms held. Those are the states that were stable in r²SCAN or might become so, and the hybrid hasn't tested any other charge. The valence-band top is the perfect cell's highest level, moved by r²SCAN's step from its k-point to the true top, and the gap of 1.6 eV is HSE06's by our DFT code. These values leave out spin–orbit coupling, which hardly changes the ground state's gap.", "Only the nearest neighbours are listed, so longer bonds may be left out.", "The remaining notes are on the crystal's structure and ground state.", "r²SCAN+rVV10 puts Cu's and Ag's filled d levels too high, so such a compound's gap is typically 0.6 to 1.1 eV too narrow, and can close."], "caution": "Some of these results are doubtful; see the notes after them.", "structure": {"cell": {"a": 6.045, "b": 3.772, "c": 14.41}, "sites": [["Cu", "4c", 0.2458, 0.25, 0.1736], ["Sb", "4c", 0.2738, 0.25, 0.9364], ["S", "4c", 0.1216, 0.25, 0.3224], ["S", "4c", 0.378, 0.25, 0.5986]], "relaxed_in": "r²SCAN+rVV10", "starting_structure": "a measured one from the Crystallography Open Database"}, "values": {"host_band_gap_eV": 1.62, "stable_charges": [0, -1], "transition_levels": [{"charges": "0/-1", "above_valence_band_eV": 0.15, "below_conduction_band_eV": 1.47}]}, "ground_state": {"method": "r²SCAN+rVV10", "program": "our DFT code", "energy_above_hull_meV_per_atom": 2, "magnetic_order": "none"}, "notes_on_the_results": {"notes": ["As the Fermi level rises through the gap, the defect's charge goes from 0 to −1. (0/−1) lies 0.15 eV above the valence-band top and 1.47 eV below the conduction-band bottom. No positive state was found to be stable in the gap (though the crossing (+1/0) lies only 0.09 eV inside the valence band).", "Counting from the valence-band top, the study from r²SCAN+rVV10's energies, in the same gap, has (0/−1) at 0.58 eV. Not all of that study's levels are settled.", "At a charge of −1, it has 2 Cu at 1.97 to 2.04 Å and 2 Sb at 2.11 Å, where S had 2 Cu at 2.27 Å and 2 Sb at 2.58 Å. At a charge of 0, with one unpaired electron and 42% of the atoms' spin on two Cu and one N, it has 2 Cu at 1.99 Å and 2 Sb at 2.13 Å, where S had 2 Cu at 2.27 Å and 2 Sb at 2.58 Å.", "At a charge of −1, HSE06 leaves a force of 1.0 eV/Å, net of any in the perfect cell, on an atom, so that state might gain up to some tenths of an eV by relaxing.", "The remaining notes are on the crystal's structure and ground state.", "Learned potentials relaxed some other structures of this formula and put them higher, and DFT didn't calculate them, so one may still be lower."]}, "run_times": {"this_property": ["Our DFT code, r²SCAN single point, 2 runs (16 atoms): 13 s (30 k-points) and 25 s (120 k-points) on 4 vCPUs (Intel Xeon).", "Our DFT code, r²SCAN single point with band energies (16 atoms, 30 k-points, bands at 56 k-points): 8 s on 16 vCPUs (AMD EPYC).", "Our DFT code, r²SCAN single point with band energies, 5 runs (16 atoms): from 12 s (30 k-points, bands at 15 k-points) to 23 s (30 k-points, bands at 29 k-points) on 4 vCPUs, summing to 89 s.", "Our DFT code, HSE06 single point with band energies (16 atoms, 64 k-points, bands at 4 k-points): 4.4 min on 16 vCPUs (AMD EPYC).", "Our DFT code, r²SCAN DFPT Γ-point phonons, permittivity and Born charges with their ground state (16 atoms, 80 k-points, further k-points of its own for the field's response): 1.9 min on 16 vCPUs (AMD EPYC).", "pydefect, finite-size charge corrections, 12 runs: 2 to 5 s each on 4 vCPUs, summing to 38 s.", "Its runs, timed or not, include those on the perfect crystal, and the semilocal search for the defect's structures."]}}